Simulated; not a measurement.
{"formula": "Y4Bi3As", "space_group": "Cmmm", "property": "plasma frequency and Fermi velocity", "method": {"name": "r²SCAN+rVV10", "program": "The DFT code and BoltzTraP2 26.3.1", "known_error": "In our tests on 28 metals, its plasma frequencies missed the measured ones by 13% in the median and were mostly too high, most of all in the magnets Fe and FeSn, at 1.7 and 2.6 times the measured."}, "notes": ["BoltzTraP2 interpolated the bands from 7456 irreducible k-points. The sums over the Fermi surface are at 300 K, without spin–orbit coupling. The plasma frequency is Drude's, unscreened. All electrons are taken to have one mean free path λ, which isn't calculated. Correlations that make electrons heavier are left out."], "values": {"plasma_frequency_eV": 1.97, "rms_fermi_velocity_1e5_m_per_s": 6.1, "resistivity_times_mean_free_path_1e-16_ohm_m2": 79.9, "lowest_plasma_frequency_eV": 1.85, "highest_plasma_frequency_eV": 2.15, "resistivity_times_mean_free_path_along_best_axis_1e-16_ohm_m2": 68.4, "resistivity_times_mean_free_path_along_worst_axis_1e-16_ohm_m2": 89.5}, "structure": {"cell": {"a": 8.756, "b": 12.348, "c": 4.35}, "sites": [["Y", "4g", 0.2353, 0, 0], ["Y", "4j", 0, 0.2421, 0.5], ["Bi", "2c", 0.5, 0, 0.5], ["Bi", "4e", 0.25, 0.25, 0], ["As", "2d", 0, 0, 0.5]], "relaxed_in": "r²SCAN+rVV10", "starting_structure": "a calculated one from the Alexandria database"}, "ground_state": {"method": "r²SCAN+rVV10", "program": "dft", "energy_above_hull_meV_per_atom": 36, "magnetic_order": "none"}, "notes_on_the_results": {"notes": ["The plasma frequency is 2.15 eV along b, 1.90 along c and 1.85 along a, with a root mean square of 1.97. On their own k-mesh, these sums have 0.12 states per eV and atom at the Fermi level.", "The resistivity times λ is 68.4 × 10⁻¹⁶ Ω m² along b, 85.0 along c and 89.5 along a, with a harmonic mean of 79.9."]}, "run_times": {"this_property": ["r²SCAN+rVV10 single point with band energies, 14 runs (8 atoms, 224 k-points): from 7 s (bands at 65 k-points) to 64 s (bands at 2,485 k-points) on 16 vCPUs (AMD EPYC), summing to 6.1 min.", "BoltzTraP2, band interpolation and Boltzmann transport, 5 runs (8 atoms, 5 bands): from 3 s (65 irreducible k-points) to 41 s (2,662 irreducible k-points) on 4 vCPUs (AMD EPYC), summing to 58 s.", "BoltzTraP2, band interpolation and Boltzmann transport (8 atoms, 5 bands, 7,456 irreducible k-points): 3.4 min on 32 vCPUs (AMD EPYC).", "Together these used 3.5 vCPU-hours."]}}